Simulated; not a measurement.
{"stack": "amorphous SiO₂ on monolayer MoS₂", "model": "The clean cell has 183 atoms and is 12.7 × 11.0 Å in the plane. It repeats 6 Å of monolayer MoS₂ and 16 Å of amorphous SiO₂, with no vacuum. The periodic stack alternates unstrained monolayer MoS₂ with amorphous SiO₂, whose outermost O atoms are 14 Å apart, across van der Waals gaps. The oxide's faces have 2.9 hydroxyl groups per nm². The oxide was melted and quenched alone, between flat walls, on the learned potential NEP89, and then annealed on the learned potential PET-MAD, while a restraint kept the film from polarising along the normal. This one was chosen from 8 that r²SCAN+rVV10 relaxed, by their energies, gaps, built-in fields and odd coordinations. r²SCAN+rVV10 aged it by keeping whichever of 84 local disturbances lowered it, and relaxed its atoms and its period. It is one model of many possible local structures.", "method": "Plane-wave PAW DFT, with waves that fade out about a cutoff of 510 eV and end at 561, the one k-point (¼, ¼, ¼) and 0.01 eV of Gaussian smearing. The meta-GGA r²SCAN and the screened hybrid HSE06 each relaxed all the atoms, at a fixed lattice. In this stack r²SCAN has rVV10 and HSE06 has D3(BJ), and the others have no dispersion. A layer's band edges are calculated apart, in the same functional on a k-mesh, and lined up by the potential at its inner atoms. They are the bulk material's, and lack a thin layer's confinement, though a monolayer's are those of the lone sheet. A crystal's have r²SCAN's shift from spin–orbit coupling, which nothing else has, and a glass's lie in the tails of its bands. The edges of MoS₂ are its lone monolayer's, over the whole zone and with r²SCAN's shift from spin–orbit coupling. The edges of amorphous SiO₂ are the mean highest filled and lowest empty levels of 6 bulk cells of about 110 atoms, less any on an atom that lacks a bond. They lie in its bands' tails, lack spin–orbit coupling, and in HSE06 scatter by 0.03 and 0.02 eV. Learned potentials quenched those cells, which were picked from more for a low energy and a wide gap, and DFT relaxed them.", "known_errors": "Against 36 measured valence offsets at insulators, HSE06 was 0.73 eV off on average (36% of their size), mostly too low. That missed our marks, but beat predicting no change between like cases. Against 21 measured barriers for electrons, counted from either edge of the channel, HSE06 was 0.62 eV off on average (19% of their size). That missed our marks, but beat predicting no change between like cases. Laboratories differ by over 1 eV on several of these pairs, and many samples have an interlayer that these stacks lack. This stack's HSE06 barrier for holes from MoS₂ into amorphous SiO₂, as a mean over its interfaces, is 1.17 eV (30%) under one laboratory's measurement. So small an interface with a glass has a dipole of its own: over the unstrained models of SiO₂ on Si(001), HSE06's barrier for holes runs from 3.4 to 4.1 eV, a range of 18%.", "band_offsets": [{"at": "interface 1, monolayer MoS₂ under amorphous SiO₂", "from": "monolayer MoS₂", "into": "amorphous SiO₂", "barrier for holes, eV": {"HSE06": 2.7, "HISS": 3.33, "TASK": 2.31, "r²SCAN": 2.07}, "barrier for electrons, eV": {"HSE06": 2.65, "HISS": 3.07, "TASK": 4.42, "r²SCAN": 2.45}}, {"at": "interface 2, monolayer MoS₂ over amorphous SiO₂", "from": "monolayer MoS₂", "into": "amorphous SiO₂", "barrier for holes, eV": {"HSE06": 2.77, "HISS": 3.4, "TASK": 2.4, "r²SCAN": 2.14}, "barrier for electrons, eV": {"HSE06": 2.58, "HISS": 3.0, "TASK": 4.34, "r²SCAN": 2.37}}], "layers": [{"material": "monolayer MoS₂", "heights_angstrom": [0.0, 6.2], "monolayer_gap_eV": {"HSE06": 2.12, "HISS": 2.14, "TASK": 1.76, "r²SCAN": 1.73}, "HSE06's slope of an electron's energy along z, eV/nm, by a fit that is drawn towards zero where the sites scatter": 0.01}, {"material": "amorphous SiO₂", "heights_angstrom": [6.2, 22.2], "bulk_gap_eV": {"HSE06": 7.47, "HISS": 8.54, "TASK": 8.5, "r²SCAN": 6.24}, "HSE06's slope of an electron's energy along z, eV/nm, by a fit that is drawn towards zero where the sites scatter": -0.05}], "this_cell's_own_gap_at_its_k_point_eV": {"HSE06": 2.33, "HISS": 2.43, "TASK": 1.9, "r²SCAN": 1.97}, "structure_in_HSE06": {"lattice_angstrom": [[12.69, 0.0, 0.0], [0.0, 10.99, 0.0], [0.0, 0.0, 22.205]], "symbols": ["Mo", "S", "S", "S", "S", "Mo", "S", "S", "Mo", "S", "S", "Mo", "S", "S", "S", "S", "Mo", "S", "S", "Mo", "S", "S", "Mo", "S", "S", "Mo", "S", "S", "Mo", "S", "S", "Mo", "S", "S", "Mo", "S", "S", "Mo", "S", "S", "Mo", "Mo", "S", "S", "Mo", "S", "S", "Mo", "Si", "Si", "Si", "Si", "Si", "Si", "Si", "Si", "Si", "Si", "Si", "Si", "Si", "Si", "Si", "Si", "Si", "Si", "Si", "Si", "Si", "Si", "Si", "Si", "Si", "Si", "Si", "Si", "Si", "Si", "Si", "Si", "Si", "Si", "Si", "Si", "Si", "Si", "Si", "Si", "Si", "O", "O", "O", "O", "O", "O", "O", "O", "O", "O", "O", "O", "O", "O", "O", "O", "O", "O", "O", "O", "O", "O", "O", "O", "O", "O", "O", "O", "O", "O", "O", "O", "O", "O", "O", "O", "O", "O", "O", "O", "O", "O", "O", "O", "O", "O", "O", "O", "O", "O", "O", "O", "O", "O", "O", "O", "O", "O", "O", "O", "O", "O", "O", "O", "O", "O", "O", "O", "O", "O", "O", "O", "O", "O", "O", "O", "O", "O", "O", "O", "O", "O", "O", "O", "O", "O", "H", "H", "H", "H", "H", "H", "H", "H"], "positions_angstrom": [[11.91, 10.13, 3.07], [0.8, 0.06, 4.62], [0.8, 0.05, 1.54], [11.91, 2.81, 4.59], [11.91, 2.8, 1.53], [2.39, 10.14, 3.08], [3.98, 0.07, 4.61], [3.97, 0.06, 1.53], [0.81, 1.89, 3.07], [2.39, 2.8, 4.61], [2.39, 2.81, 1.53], [11.91, 4.64, 3.07], [0.8, 5.55, 4.62], [0.81, 5.55, 1.54], [11.9, 8.29, 4.62], [11.9, 8.29, 1.54], [5.56, 10.13, 3.07], [7.15, 0.05, 4.61], [7.15, 0.05, 1.53], [3.98, 1.89, 3.07], [5.56, 2.8, 4.61], [5.57, 2.8, 1.53], [2.39, 4.63, 3.08], [3.98, 5.54, 4.62], [3.98, 5.54, 1.54], [0.8, 7.38, 3.08], [2.39, 8.3, 4.61], [2.4, 8.29, 1.57], [8.73, 10.12, 3.07], [10.31, 0.04, 4.59], [10.32, 0.05, 1.53], [7.15, 1.88, 3.07], [8.74, 2.8, 4.61], [8.74, 2.8, 1.53], [5.56, 4.63, 3.07], [7.16, 5.54, 4.61], [7.15, 5.54, 1.54], [3.98, 7.37, 3.08], [5.58, 8.29, 4.59], [5.56, 8.29, 1.54], [10.32, 1.88, 3.07], [8.74, 4.63, 3.07], [10.32, 5.54, 4.6], [10.33, 5.55, 1.54], [7.16, 7.38, 3.06], [8.73, 8.29, 4.61], [8.74, 8.3, 1.53], [10.32, 7.38, 3.07], [9.68, 10.7, 11.05], [4.53, 8.94, 11.05], [8.62, 2.14, 12.39], [4.82, 7.95, 15.83], [12.14, 1.05, 10.45], [6.79, 3.68, 15.95], [4.1, 2.84, 15.25], [0.59, 4.86, 10.7], [8.86, 10.7, 13.79], [11.15, 9.08, 18.73], [3.14, 6.18, 11.06], [10.85, 5.27, 8.64], [0.29, 10.72, 15.57], [9.25, 8.9, 16.27], [8.88, 4.9, 17.52], [11.89, 6.12, 12.91], [3.86, 9.44, 18.13], [9.93, 6.04, 15.08], [4.56, 1.83, 9.52], [2.78, 6.71, 14.04], [8.89, 7.22, 19.65], [1.31, 8.18, 19.6], [1.54, 2.32, 9.2], [0.7, 8.75, 13.47], [6.08, 3.3, 13.09], [3.75, 0.5, 12.14], [11.7, 2.57, 8.04], [9.16, 5.27, 12.38], [5.79, 9.82, 13.54], [0.84, 0.65, 12.88], [11.18, 0.82, 17.86], [5.55, 4.5, 10.3], [0.64, 3.02, 17.86], [6.68, 8.39, 17.94], [8.05, 6.11, 9.8], [5.64, 10.09, 8.43], [8.39, 2.09, 17.82], [2.11, 5.24, 18.96], [8.4, 9.07, 8.74], [2.7, 0.82, 16.96], [1.82, 4.8, 16.02], [7.0, 2.14, 12.44], [7.3, 10.34, 13.54], [9.36, 10.07, 15.17], [11.06, 6.64, 7.79], [4.61, 9.58, 7.31], [9.67, 9.11, 7.74], [2.72, 8.84, 19.11], [4.68, 2.78, 13.74], [11.4, 2.23, 9.61], [5.94, 7.38, 16.88], [11.18, 10.74, 10.42], [3.68, 7.64, 10.74], [9.35, 7.47, 15.54], [3.67, 8.67, 16.71], [3.64, 0.05, 18.01], [10.11, 8.3, 19.7], [3.1, 2.13, 8.87], [1.67, 10.71, 16.4], [7.4, 4.91, 16.82], [2.84, 3.82, 15.26], [8.99, 3.51, 18.34], [4.14, 6.82, 14.91], [2.36, 1.12, 12.68], [1.61, 5.98, 14.93], [0.53, 3.92, 16.49], [7.62, 2.35, 16.41], [7.42, 7.79, 19.24], [3.47, 10.13, 11.3], [5.48, 9.27, 9.81], [9.17, 3.65, 12.21], [12.53, 7.6, 12.76], [3.45, 4.9, 19.8], [9.95, 5.01, 16.32], [1.51, 6.58, 19.58], [10.99, 3.97, 7.68], [9.19, 6.13, 18.5], [8.0, 7.56, 9.14], [7.18, 9.84, 8.0], [1.66, 6.04, 10.44], [5.49, 8.77, 12.34], [4.08, 5.14, 10.27], [10.52, 8.93, 17.25], [12.44, 1.45, 11.99], [0.96, 8.75, 21.06], [4.4, 1.54, 11.1], [1.0, 4.04, 19.06], [1.3, 3.45, 10.36], [5.29, 0.65, 8.71], [10.57, 5.97, 12.0], [11.26, 10.68, 19.03], [7.86, 9.12, 17.09], [0.92, 0.9, 9.75], [5.87, 4.35, 11.88], [7.38, 1.54, 18.95], [0.43, 0.86, 14.42], [11.42, 5.98, 14.45], [6.89, 3.92, 14.35], [8.83, 6.58, 21.12], [9.11, 1.23, 11.14], [0.64, 2.73, 7.91], [12.0, 2.18, 18.21], [3.11, 5.93, 12.67], [9.35, 5.33, 9.23], [2.45, 5.42, 17.38], [5.53, 9.08, 14.94], [0.19, 4.98, 12.29], [12.0, 5.13, 9.76], [9.63, 1.11, 17.57], [8.13, 6.05, 11.42], [5.5, 3.13, 9.46], [3.62, 1.4, 15.77], [4.77, 0.08, 13.33], [12.67, 8.5, 18.72], [11.14, 1.38, 7.1], [1.9, 2.01, 17.69], [0.75, 10.05, 12.52], [8.72, 9.84, 10.12], [8.89, 5.59, 13.93], [5.22, 3.43, 16.26], [9.09, 1.32, 13.73], [0.07, 9.27, 14.88], [6.64, 5.38, 9.5], [9.71, 10.08, 12.55], [2.21, 8.19, 13.71], [11.79, 0.2, 16.51], [5.45, 9.3, 18.53], [4.89, 8.86, 6.73], [11.86, 6.71, 7.26], [10.78, 0.57, 7.47], [10.21, 8.31, 7.71], [3.97, 4.13, 19.56], [8.04, 6.11, 21.4], [1.62, 8.66, 21.75], [6.81, 0.8, 18.77]]}, "run_times": ["r²SCAN relaxation (183 atoms): 63 s on 16 vCPUs (AMD EPYC).", "r²SCAN single point with a search for lower states in the DFT code (183 atoms): 199 s on 16 vCPUs (AMD EPYC).", "HSE06 relaxation (183 atoms): 453 s on 16 vCPUs (AMD EPYC).", "HSE06 single point with a search for lower states in the DFT code (183 atoms): 909 s on 16 vCPUs (AMD EPYC).", "HISS single point with a search for lower states in the DFT code (183 atoms): 1,029 s on 16 vCPUs (AMD EPYC).", "TASK single point with a search for lower states in the DFT code (183 atoms): 193 s on 16 vCPUs (AMD EPYC)."]}